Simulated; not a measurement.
{"formula": "BN", "space_group": "P6_3mc", "property": "point defect", "of": {"defect": "interstitial N"}, "method": {"name": "r²SCAN supercell at one k-point, searched from several starting structures in PBEsol, corrected for its size, and set against HSE06's band edges", "program": "VASP 6.6.1, with our DFT code for the band edges and the permittivity, and pydefect 0.10.1 for the correction"}, "notes": ["Charges from +1 to −3 were calculated, in a supercell of 128 atoms whose images lie 9.8 Å apart. There, at one mean-value k-point, away from Γ, VASP relaxed 18 defect structures with PBEsol, and then, with r²SCAN, the best at each charge that the defect held. A relaxation stops, often at its first step in the second functional, once it is predicted to gain under 4 meV more in the first or 8 meV in the second, and that gain is counted. One that runs out of steps may have up to 50 meV left. The size correction (after Kumagai and Oba) uses a static permittivity of 6.7 to 7.2 by axis.", "N₂ is taken as no richer than at 1000 K and 1 bar, and all else is at 0 K.", "Each charge's spin was chosen at a k-point that splits degenerate levels, and in PBEsol unless another came close there, so a higher one may be the true one. Only the nearest neighbours are listed, so longer bonds may be left out. HSE06 often makes so wide a gap too narrow, by a few tenths of an eV or, in the widest, by over 2 eV, so levels may lie further from one edge or both than is given, and one just inside the true gap may be missed. The edges' error also passes into the formation energies of charged states, and of those with a shallow or localised carrier.", "The remaining notes are on the crystal's structure and ground state.", "The gap in r²SCAN is typically 20 to 30% too narrow, by our tests."], "caution": "Some of these results are doubtful; see the notes after them.", "structure": {"cell": {"a": 2.544, "c": 4.208}, "sites": [["B", "2b", "1/3", "2/3", 0], ["N", "2b", "1/3", "2/3", 0.3746]], "relaxed_in": "r²SCAN", "starting_structure": "a calculated one from the Materials Project"}, "values": {"host_band_gap_eV": 6.53, "stable_charges": [1, 0, -1], "transition_levels": [{"charges": "+1/0", "above_valence_band_eV": 1.47, "below_conduction_band_eV": 5.06}, {"charges": "0/-1", "above_valence_band_eV": 3.0, "below_conduction_band_eV": 3.53}], "formation_energy_with_fermi_level_at_valence_band_top_eV": {"+1": 8.42, "0": 9.89, "-1": 12.89}, "formation_energy_with_fermi_level_in_mid_gap_eV": 9.62, "growth_for_these_energies": {"favours_the_defect": "most", "chemical_potentials_from_elements_at_0_K_eV": {"N": -1.03}, "in_equilibrium_with": ["N₂ gas at 1000 K and 1 bar"]}, "opposite_growth": {"chemical_potentials_from_elements_at_0_K_eV": {"N": -2.6}, "in_equilibrium_with": ["elemental B"], "adds_to_formation_energy_eV": 1.57}, "unpaired_electrons": {"+1": 2, "0": 1, "-1": 0}, "capture_of_a_carrier": {"charge_before": 0, "captures": "electron", "zero_phonon_line_eV": 3.53, "relaxation_energy_eV": 0.66, "mean_phonon_energy_meV": 148, "huang_rhys_factor": 4.5, "classical_barrier_to_nonradiative_capture_eV": 3.11, "emission_peak_if_radiative_eV": 2.87, "emission_width_at_300_K_eV": 0.74}}, "ground_state": {"method": "r²SCAN", "program": "our DFT code", "energy_above_hull_meV_per_atom": 78, "magnetic_order": "none"}, "notes_on_the_results": {"notes": ["Aligned by the mean electrostatic potential, HSE06's valence-band top lies 0.69 eV below r²SCAN's, and its conduction-band bottom 0.12 eV above r²SCAN's, whose gap is 5.72 eV with the supercell's settings. Unless it is said below, a deep level stays put while those edges move, so its depth changes by that edge's shift.", "At a charge of −1, it has 1 N at 1.31 Å and 2 B at 1.40 Å. At a charge of 0, with one unpaired electron and 55% of the atoms' spin on one N, it has 1 N at 1.27 Å and 2 B at 1.45 Å. At a charge of +1, with two unpaired electrons and 69% of the atoms' spin on two N, it has 1 N at 1.24 Å and 2 B at 1.48 Å.", "From its element at 0 K, whatever else that would form, it costs 1.03 eV less.", "At a charge of 0 the defect can capture an electron from the conduction-band bottom, which frees 3.53 eV. The atoms then move, by 0.6 amu^½ Å in mass-weighted distance, and give 0.66 eV to phonons, so the emission peaks at 2.87 eV. Of that relaxation, 0.16 eV is the correction for the cell's size, mostly for the ions' polarisation beyond it. The motion and its forces are only those within the cell. By the forces that set off that motion, the phonons' mean energy is 148 meV, and so the Huang–Rhys factor is 4.5. That makes the band 0.74 eV wide at half its height in the cold, and 0.74 eV at 300 K. The two states' parabolas cross 3.1 eV up, which is the classical barrier to capture without light. Any error in HSE06's gap passes into these energies. Stiff modes rule the phonons' mean energy, so the Huang–Rhys factor is a lower bound. In our tests in GaN, this method's emission peaks were 0.15 to 0.9 eV too low.", "With the Fermi level at the valence-band top, the formation energy is 22.88 eV at a charge of −2 and 28.27 eV at −3. By these runs those charges are never stable, and in a larger cell the defect may not keep them.", "The remaining notes are on the crystal's structure and ground state.", "The crystal lies 78 meV per atom above another structure of this formula, a measured one (COD 9008997) in space group P6_3/mmc, whose strongest bonds, judged by their lengths, form layers."], "on_the_method": {"known_error": "This sort of defect wasn't checked systematically, but donors' levels deeper than 0.1 eV were 0.4 eV from measured ones on average, and anion vacancies' 0.6 eV; formation energies were 0.5 eV off for Schottky and Frenkel pairs, nearly all in halides, and a like calculation of neutral oxygen vacancies was 0.8 eV off."}}, "run_times": {"this_property": ["Our DFT code, r²SCAN single point (4 atoms, 486 k-points): 4 s on 4 vCPUs (AMD EPYC).", "Our DFT code, HSE06 single point with band energies, 2 runs (4 atoms, 320 k-points, bands at 1 k-point): 5 to 6 s each on 16 vCPUs (AMD EPYC).", "Our DFT code, r²SCAN single point with band energies (4 atoms, 1,008 k-points, bands at 4 k-points): 5 s on 4 vCPUs (AMD EPYC).", "Our DFT code, r²SCAN DFPT Γ-point phonons, permittivity and Born charges with their ground state (4 atoms, 486 k-points, further k-points of its own for the field's response): 9 s on 4 vCPUs (AMD EPYC).", "pydefect, finite-size charge corrections, 22 runs: 2 to 4 s each on 4 vCPUs (AMD EPYC), summing to 50 s.", "Its runs, timed or not, include those on the perfect crystal, and any on an element, but not those behind its hull of competing phases."]}}